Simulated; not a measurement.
{"formula": "GaN", "space_group": "F-43m", "property": "core-level binding energy in X-ray photoemission", "of": {"line": "Ga 2p3/2"}, "method": {"name": "HSE06 without the valence electrons' spin–orbit coupling, with a core electron taken out of one atom in a supercell of 54 atoms, and the valence electrons relaxed (ΔSCF)", "program": "dft", "known_error": "In our tests without moments, this calculation in HSE06 put 15 measured lines of elements past Ti too low by 0.4 to 2.8 eV, so only differences between one element's crystals should be set against measurements."}, "notes": ["The hole leaves the supercell charged. The DFT code adds 0.44 eV for its periodic images, with the electrons' permittivity of 5.5 that it gives in r²SCAN.", "Counted from the valence band's top, an energy tells as much of that top as of the atom's charge, and a spectrum that is counted from the Fermi level would lie higher.", "The energies are the calculation's own, with no measured line to set their scale. In the supercell, the DFT code's search for a lower state of the electrons was off. Satellites, vibrations and surfaces are left out.", "The remaining notes are on the crystal's structure and ground state.", "The gap in r²SCAN is typically 20 to 30% too narrow, by our tests."], "values": {"binding_energy_from_the_valence_band_top_eV": 1112.37, "counted_from": "the valence band's top"}, "structure": {"cell": {"a": 4.498}, "sites": [["Ga", "4a", 0, 0, 0], ["N", "4c", 0.25, 0.25, 0.25]], "relaxed_in": "r²SCAN", "starting_structure": "a calculated one from the Open Quantum Materials Database"}, "ground_state": {"method": "r²SCAN", "program": "dft", "energy_above_hull_meV_per_atom": 7, "magnetic_order": "none"}, "notes_on_the_results": {"notes": ["The same calculation in plain r²SCAN gives 1118.36 eV. Part of that difference is the core's own, and alike in all of the element's crystals.", "The remaining notes are on the crystal's structure and ground state.", "The crystal lies 7 meV per atom above another structure of this formula, one from the Materials Project in space group P6_3mc."]}, "run_times": {"this_property": ["HSE06 single point (2 atoms, 6×6×6 k-mesh): 5 s on 16 vCPUs (AMD EPYC).", "r²SCAN DFPT permittivity and Born charges with their ground state (2 atoms, 9×9×9 k-mesh, further k-points of its own for the field's response): 9 s on 4 vCPUs (AMD EPYC).", "pydefect, image-charge correction: 1 s on 4 vCPUs (AMD EPYC).", "HSE06 ΔSCF core-level binding energy from a ground state and a spin-polarised core-hole run (54 atoms, 2×2×2 k-mesh): 5.6 min on 16 vCPUs (AMD EPYC).", "r²SCAN single point (2 atoms, 6×6×6 k-mesh): 4 s on 4 vCPUs (AMD EPYC).", "r²SCAN ΔSCF core-level binding energy from a ground state and a spin-polarised core-hole run (54 atoms, 2×2×2 k-mesh): 23 s on 16 vCPUs (AMD EPYC).", "Together these used 98 vCPU-minutes."]}}